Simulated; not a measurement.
{"formula": "HfZr7", "space_group": "Immm", "property": "relaxed structure and formation energy", "method": {"name": "r²SCAN", "program": "dft", "known_error": "On alloys and other crystals with few anions or none in our tests, it missed measured formation enthalpies by 0.05 eV per atom and volumes by 1.5% on average. Its competing phases and elements may have used any of our builds. Put on one zero, their energies agreed within 0.13 meV per atom in nine of ten, but about one magnetic run in fifty ended in another state."}, "notes": ["A learned potential took the relaxation's first steps, and DFT finished it. No distortion of lower symmetry was looked for, except any that an order of spins or orbitals brings, so the crystal may be unstable against one.", "The values with spin–orbit coupling rest on a further run, with no atom moved. All the others leave it out.", "The hull is built from a list of measured and predicted phases of these elements, in the same method. Most of those were relaxed by a learned potential and then loosely by DFT, which in a few left the potential's cell as it was.", "In our tests the cohesive energies of 22 transition metals missed by 0.4 eV per atom on average, and a compound carries its elements' errors in proportion.", "The states at the Fermi level are averaged over about 0.1 eV.", "A label such as Zr1 counts that element's sites, in the structure's order.", "The formation energy is relative to hcp Hf and ω-Zr (lower in r²SCAN than its usual form).", "Our list of phases has no other structure of this formula, so none was compared."], "values": {"formation_energy_eV_per_atom": 0.025, "energy_above_hull_meV_per_atom": 37, "cohesive_energy_eV_per_atom": 5.75, "band_gap_eV": 0.0, "states_at_fermi_level_per_eV_per_atom": 1.01, "unenhanced_sommerfeld_coefficient_mJ_per_K2_per_mol_of_atoms": 2.39, "density_g_per_cm3": 7.34, "volume_Å3_per_atom": 23.09, "magnetic_order": "none", "formation_energy_with_spin_orbit_eV_per_atom": 0.024, "band_gap_with_spin_orbit_eV": 0.0, "states_at_fermi_level_with_spin_orbit_per_eV_per_atom": 1.01, "dimensions_of_bonding": 3, "is_polar": false, "nearest_neighbours_Å": {"Zr–Zr": 2.91, "Hf–Hf": 3.14}, "neighbours": {"Hf": "2 Hf at 3.14 Å and 12 Zr (4 at 3.29 and 8 at 3.35 Å)", "Zr1": "12 Zr (2 at 3.04, 2 at 3.14 and 8 at 3.24 Å) [cuboctahedron]", "Zr2": "9 Zr at 2.91 to 3.27 Å and 2 Hf at 3.29 Å", "Zr3": "10 Zr at 2.91 to 3.34 Å and 2 Hf at 3.35 Å [anticuboctahedron]"}, "lowest_mixture_of_other_formulas": [{"formula": "Zr", "share_of_atoms": 0.625}, {"formula": "HfZr2", "space_group": "P6/mmm", "share_of_atoms": 0.375, "formation_energy_eV_per_atom": -0.03, "structure_is_from": "OQMD"}], "energy_above_that_mixture_meV_per_atom": 37}, "structure": {"cell": {"a": 3.138, "b": 9.931, "c": 11.855}, "sites": [["Hf", "2a", 0, 0, 0], ["Zr", "2d", 0.5, 0, 0.5], ["Zr", "4j", 0.5, 0, 0.2435], ["Zr", "8l", 0, 0.2427, 0.3742]], "relaxed_in": "r²SCAN", "before_relaxation": {"source": "a calculated one from the Alexandria database", "space_group": "Immm", "cell": {"a": 3.134, "b": 9.934, "c": 11.87}, "sites": [["Hf", "2a", 0, 0, 0], ["Zr", "2d", 0.5, 0, 0.5], ["Zr", "4j", 0.5, 0, 0.244], ["Zr", "8l", 0, 0.2422, 0.374]]}}, "notes_on_the_results": {"notes": ["The relaxed crystal is itself among the listed phases, one from Alexandria.", "No lower state came from starting with parallel or opposed spins."]}, "run_times": {"relaxation_and_ground_state": ["The learned potential PET-MAD, first guess at the structure, which DFT may not use (8 atoms): 16 s on 4 vCPUs (AMD EPYC).", "r²SCAN single point, 11 runs (8 atoms): from 8 s (48 k-points, spin-polarised) to 41 s (192 k-points, spin-polarised, light settings) on 4 vCPUs, summing to 3.5 min.", "r²SCAN single point, 2 runs (8 atoms, 192 k-points, spin-polarised, light settings): 5 to 9 s each on 16 vCPUs (AMD EPYC).", "r²SCAN relaxation (8 atoms, 192 k-points, 5 steps): 11 s on 16 vCPUs (Intel Xeon).", "r²SCAN single point with band energies (8 atoms, 240 k-points, bands at 218 k-points): 39 s on 4 vCPUs (Intel Xeon Platinum 8375C).", "r²SCAN single point with density of states (8 atoms, 135 k-points, 1,080-point k-mesh for the density of states): 13 s on 4 vCPUs (Intel Xeon 6975P-C).", "r²SCAN+SOC single point with density of states (8 atoms, 135 k-points, 1,080-point k-mesh for the density of states): 90 s on 4 vCPUs (Intel Xeon Platinum 8488C).", "Together these used 31 vCPU-minutes."]}}